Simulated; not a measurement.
{"formula": "Sc6MoO12", "space_group": "R-3", "property": "electric field gradients and quadrupole couplings", "method": {"name": "r²SCAN", "program": "dft", "known_error": "In our tests on 74 crystals, 83 quadrupole couplings of various elements lay typically 10% from the measured ones, and within 25% four times in five, though small ones can be far off."}, "notes": ["The gradients are for atoms at rest. Vzz is the tensor's principal value of largest size. A coupling is the size of eQVzz/h, for the isotope's tabulated quadrupole moment Q (Stone, IAEA, INDC(NDS)-0833, 2021). A site's number counts its element's sites in the structure's order.", "The remaining notes are on the crystal's structure and ground state.", "The gap in r²SCAN is typically 20 to 30% too narrow, by our tests."], "structure": {"cell": {"a": 9.228, "c": 8.729}, "sites": [["Sc", "18f", 0.0336, 0.2504, 0.6391], ["Mo", "3a", 0, 0, 0], ["O", "18f", 0.0251, 0.185, 0.8798], ["O", "18f", 0.0245, 0.217, 0.3946]], "relaxed_in": "r²SCAN", "starting_structure": "a calculated one from the Alexandria database"}, "values": {"sites": {"Sc": {"Vzz_1e21_V_per_m2": -5.56, "asymmetry": 0.53, "Vzz_axis": "towards a neighbouring O", "isotope": "45Sc", "quadrupole_coupling_size_MHz": 29.6, "highest_NQR_line_MHz": 6.15}, "Mo": {"Vzz_1e21_V_per_m2": 4.95, "asymmetry": 0.0, "isotope": "95Mo", "quadrupole_coupling_size_MHz": 2.63, "highest_NQR_line_MHz": 0.79}, "O1": {"Vzz_1e21_V_per_m2": -0.88, "asymmetry": 0.26, "isotope": "17O", "quadrupole_coupling_size_MHz": 0.544, "highest_NQR_line_MHz": 0.161}, "O2": {"Vzz_1e21_V_per_m2": 1.89, "asymmetry": 0.67, "isotope": "17O", "quadrupole_coupling_size_MHz": 1.17, "highest_NQR_line_MHz": 0.327}}}, "ground_state": {"method": "r²SCAN", "program": "dft", "energy_above_hull_meV_per_atom": 9, "magnetic_order": "none"}, "run_times": {"this_property": ["r²SCAN single point with electric field gradients (19 atoms, 160 k-points): 23 s on 4 vCPUs (Intel Xeon)."]}}